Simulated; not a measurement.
{"molecule": "HfH3(SH)", "what": "The cross section and rate for the ionisation of trihydrido(sulfanyl)hafnium by electrons, with its polarisability, in the gas", "formula": "H4HfS", "ligands": {"SH": "sulfanyl"}, "about": "Each species is calculated as one molecule in vacuum, in its lowest form found. Molecules are chosen to fill series, and some have never been made.", "series": ["The ions of MH3(SH), in the gas", "The ions of HfH3X, in the gas", "The ions of HfH₄₋ₙ(SH)ₙ, in the gas"], "method": {"structure": "The lowest form found of the neutral, a singlet, from starts that the learned potential OrbMol-v2 proposed. It was relaxed in ωB97X-D3(BJ), in PySCF.", "cross_section": "The binary-encounter-Bethe (BEB) model of Kim and Rudd (Phys. Rev. A 50, 3954), a formula with no fitted constant, on the binding and kinetic energies of Hartree–Fock orbitals from PySCF 2.15.1. Those are in def2-TZVP. The level with the largest share (94%) of the orbital that ωB97X-D3(BJ)'s ion lacks is moved to ωB97M-V's vertical ionisation energy, as is any that lies above that, and the others keep Hartree–Fock's energies, which are often too deep. The rates depend strongly on those levels, so they're rougher than the peak. It's the total over all the ions that a collision gives, but leaves out excitation followed by autoionisation. Orbitals of like energies are listed together. Atoms beyond Ne have that basis uncontracted, and SBKJC core potentials, after Huo and Kim (Chem. Phys. Lett. 319, 576). Ionisation from those cores is left out.", "on_G₀W₀'s_levels": "The same sum, on ωB97X-D3(BJ)'s orbitals in that basis, with their binding energies from PySCF's G₀W₀ (density-fitted, by analytic continuation), and with no level moved. Each estimates a band of the photoelectron spectrum, without spin–orbit coupling, though beyond about 20 eV a real band often breaks up into satellites. Levels that DFT puts deeper than 40 eV only keep DFT's energies, and are marked so. A level's make-up is Löwdin's, in the free atoms' orbitals.", "dipole_and_polarisability": "ωB97M-V without its VV10 term, in PySCF, with all electrons in x2c-TZVPPall and diffuse functions. The polarisability is the electronic part alone, from the dipole in small static fields."}, "checks_against_measurements": ["On 1 measured peak cross section of a transition metal's compound, BEB on Hartree–Fock's levels is off by 0.30 Å² (2.0%), but that is too few to judge. BEB on G₀W₀'s levels is off by 9.7%.", "The rates, and the cross sections away from the peak, aren't checked.", "On 23 measured first photoelectron bands of transition metals' compounds (mostly closed shells), G₀W₀ is off by a mean of 0.25 eV (2.6%) and at most 0.7 eV, which passes the limit of 5% that was set beforehand. Their deeper levels aren't checked.", "On 16 measured polarisabilities (of hydrides, halides, three metallocenes and OsO4), ωB97M-V is off by a mean of 0.31 Å³ (3.6%), which passes the limit of 6% that was set beforehand, as do its trends. It had no case like this one, so this counts as unchecked."], "vertical_ionisation_energy_eV": {"ωB97M-V": 10.49, "PBE0-D3(BJ)": 10.18, "r²SCAN-D4": 10.03, "B2GP-PLYP-D3(BJ)": 10.46, "CCSD(T)": 10.53}, "Hartree–Fock_orbitals_[binding_eV,kinetic_eV,electrons]": [[10.9, 17.2, 2, "moved to the ionisation energy"], [11.8, 19.5, 6], [13.3, 14.0, 2], [15.1, 18.3, 2], [26.2, 12.8, 2], [46.0, 43.5, 6], [82.8, 33.2, 2]], "BEB_cross_section_Å²": {"12 eV": 0.298, "15 eV": 1.95, "20 eV": 4.63, "30 eV": 7.62, "50 eV": 9.42, "70 eV": 9.54, "100 eV": 8.94, "200 eV": 6.75, "500 eV": 3.82, "1000 eV": 2.29}, "its_peak": {"eV": 62, "Å²": 9.58}, "BEB_rate_coefficient_for_Maxwellian_electrons_m³_per_s": {"kT = 2 eV": {"value": 2.7e-16, "with_the_methods'_highest_and_lowest_ionisation_energies": [2.6e-16, 3.1e-16]}, "kT = 3 eV": {"value": 2.4e-15, "with_the_methods'_highest_and_lowest_ionisation_energies": [2.4e-15, 2.6e-15]}, "kT = 5 eV": {"value": 1.6e-14, "with_the_methods'_highest_and_lowest_ionisation_energies": [1.6e-14, 1.7e-14]}, "kT = 10 eV": {"value": 7.7e-14, "with_the_methods'_highest_and_lowest_ionisation_energies": [7.7e-14, 8e-14]}}, "on_G₀W₀'s_levels": {"G₀W₀_levels_[binding_eV,kinetic_eV,electrons,make-up]": [[10.6, 17.5, 2, "82% S 3p"], [11.1, 19.5, 4, "60% H 1s, 31% Hf 5d"], [11.3, 21.7, 2, "59% S 3p"], [12.6, 14.3, 2, "44% H 1s, 31% Hf 6s"], [14.5, 18.4, 2, "56% S 3p, 25% H 1s"], [22.4, 12.9, 2, "71% S 3s"], [41.9, 43.4, 6, "98% Hf 5p", "DFT's"], [74.3, 33.7, 2, "98% Hf 5s", "DFT's"]], "BEB_cross_section_Å²": {"12 eV": 0.561, "15 eV": 2.48, "20 eV": 5.31, "30 eV": 8.48, "50 eV": 10.3, "70 eV": 10.4, "100 eV": 9.69, "200 eV": 7.27, "500 eV": 4.1, "1000 eV": 2.45}, "its_peak": {"eV": 60, "Å²": 10.5}, "BEB_rate_coefficient_for_Maxwellian_electrons_m³_per_s": {"kT = 2 eV": 3.5e-16, "kT = 3 eV": 3e-15, "kT = 5 eV": 1.9e-14, "kT = 10 eV": 8.7e-14}, "agreement": "Its first level, at 10.56 eV, is 1% above ωB97M-V's vertical ionisation energy. Its peak is 9% above that on Hartree–Fock's levels, and its rate at kT = 3 eV is 23% above theirs."}, "in_ωB97M-V": {"dipole_moment_D": 0.62, "mean_polarisability_Å³": 10.1}, "atoms_in_ωB97X-D3(BJ)_Å": "Hf 0.000 0.000 0.000; H 0.182 -1.635 -0.845; H -1.666 0.693 -0.403; H 1.331 1.160 -0.554; S 0.220 -0.278 2.377; H 1.255 0.582 2.261", "run_times": ["ωB97X-D3(BJ) relaxations of a neutral species, with its vibrations, and its single points in four functionals and with spin–orbit coupling, and its ions at that structure, its Hartree–Fock orbitals and its dipole in small fields, in PySCF (6 atoms): 365 s on 4 vCPUs (AMD EPYC).", "ωB97X-D3(BJ) single points of a neutral and its cation, with the neutral's Hartree–Fock orbitals and G0W0 levels, in PySCF (6 atoms): 29 s on 4 vCPUs (Intel Xeon)."]}